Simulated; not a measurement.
{"material": "amorphous SiO₂/largely crystalline HfO₂ with an oxide layer of 75% Ba and 25% Yb", "family": "dipole layers between amorphous silica and largely crystalline hafnia", "design": {"dopant": "Yb", "codopant": "Ba", "share": 75}, "added_cations_1e14_per_cm2": {"Ba": 5.44, "Yb": 1.81}, "method": "Learned potentials made this structure. NEP89 quenched the two films, and PET-MAD relaxed them, and then, with every mass set to 25 u, melted the middle of the stack at 5000 K, held it at 3200 K for 4.5 ps, cooled it to 1400 K in 9 ps and then to 100 K, and relaxed it. r²SCAN in VASP at 420 eV (PAW, Γ point, dipole correction) then relaxed it for up to 12 steps, towards 0.12 eV/Å. Atoms tagged 0 stayed where the potentials put them, and those tagged 2 moved as one body. A threshold shift is the vacuum step of a blank, which is the same stack with a layer of HfO₂, less this stack's. The learned potential is poor for open 4f shells, so it melted Lu in place of Yb, and only the DFT relaxation tells the two apart. There Yb is trivalent, with its 4f electrons held in the core, so their levels are left out of the gap. Our DFT code has no PAW file of Eu, Gd or Yb with 4f in the core, so VASP calculated these cells. The undoped ones are our DFT code's.", "check_against_measurements": "This method missed its check: for six elements, differences between mean shifts were 0.32 V off, where 0.25 was allowed and predicting no change gives 0.44. That supports a large change's direction, and not its size. The other quantities are unchecked. No measured shift was compared for Ba. No measured shift was compared for Yb.", "limits": "There is no silicon channel, gate metal or fixed charge, and the layer was put at the interface by hand. The potentials have no explicit long-range electrostatics. PET-MAD's energies favour large dipoles more than r²SCAN's do, so it probably exaggerates differences between layers. The slab's free faces can set its gap. The melt's height is fixed by an assumed volume for each oxide, which the added thickness mostly repeats.", "note": "This is one small glass. Its step scatters from glass to glass by 0.6 to 1.2 V, depending on the layer, so only the mean of many is a prediction. A state's shares are of its weight inside VASP's PAW spheres, and another division would give other shares.", "zero_of_the_shifts": "The blank only adds HfO₂ to HfO₂, which should shift nothing, yet its vacuum step lies 0.26 ± 0.05 V from that of the stack with no layer, for an unknown cause. So the zero of these shifts is unsure by about that much, and those from the blank were mostly more negative than the measured ones.", "threshold_shift_of_all_cells_V": {"mean": -1.179, "standard_error": 0.086, "cells": 127, "mean_from_the_stack_with_no_layer": -0.911}, "r2SCAN": {"vacuum_step_hafnia_less_silica_eV": -1.007, "slab_gap_eV": 4.109, "highest_filled_state_shares": {"Si": 0.0, "O": 0.9, "Hf": 0.06, "Ba": 0.01, "Yb": 0.03}, "lowest_empty_state_shares": {"Si": 0.08, "O": 0.38, "Hf": 0.3, "Ba": 0.13, "Yb": 0.11}, "threshold_shift_V": -0.598, "largest_force_left_eV_per_angstrom": 0.526, "dopants": {"Ba": {"effective_coordination_number": 5.33, "oxygen_bond_angstrom": 2.68, "share_of_its_oxygens_on_Si": 0.47, "share_of_its_oxygens_on_Hf": 0.59}, "Yb": {"effective_coordination_number": 5.14, "oxygen_bond_angstrom": 2.206, "share_of_its_oxygens_on_Si": 0.18, "share_of_its_oxygens_on_Hf": 0.91}}, "Si_O_Si_bridges": 44, "oxygens_on_one_Si": 9, "O_O_bonds": 0}, "structure_from_the_learned_potentials": {"cell_angstrom": [10.5, 10.5, 30.0], "elements": "Si Si O O Si O O Si O Si Si Si O O O O Si Si O O O O Si O O O O O Si O Si O O O O O Si O Si O Si O O O O O O O O O Si O Si Si Si Si O Si O O O O O Si Si O O O O O O Si O Hf O Hf O O O O O O O O O Hf O Hf Hf O O O O O O Hf Hf O Hf Hf O O O O O O Hf Hf O Hf Hf Hf O O Hf O Hf O O Hf O Hf O O Hf Hf O Hf O O O O O O Hf O O O O Hf O Hf O O Ba O O Ba Ba O Yb Ba Ba Yb O O O O O Ba O", "tags": "01100001000110100010110101011010010101101011100000010111000111101101010122212111112121121221121211112112222111212221222222221211222111221122111111111111111111111", "positions_angstrom": [[4.136, 7.156, 6.64], [8.039, 9.464, 13.277], [7.718, 2.0, 11.071], [8.192, 3.64, 8.959], [0.783, 10.255, 6.292], [3.46, 0.611, 9.324], [5.888, 6.121, 8.859], [5.774, 6.107, 11.651], [10.328, 5.417, 8.237], [1.398, 2.364, 6.786], [1.23, 7.497, 6.212], [6.308, 8.455, 15.621], [1.265, 1.248, 13.326], [1.045, 3.868, 6.362], [3.395, 2.851, 11.022], [9.166, 0.664, 9.158], [3.33, 0.616, 7.717], [4.938, 7.411, 9.256], [7.285, 6.666, 11.325], [4.761, 0.127, 7.178], [5.364, 1.012, 12.06], [7.053, 3.273, 17.129], [5.347, 4.935, 7.837], [3.113, 0.259, 11.73], [4.253, 4.158, 8.746], [6.897, 8.598, 14.044], [7.31, 9.97, 7.393], [1.199, 6.389, 10.226], [1.516, 0.25, 12.101], [4.71, 5.647, 6.521], [8.571, 3.244, 10.478], [0.608, 2.029, 8.167], [0.932, 1.259, 5.657], [0.79, 0.544, 10.666], [3.703, 7.352, 8.199], [5.501, 4.597, 11.071], [5.804, 9.42, 7.462], [5.357, 2.114, 9.903], [8.675, 7.517, 11.181], [8.168, 1.87, 7.012], [0.015, 1.451, 9.572], [9.794, 10.191, 6.889], [6.975, 3.026, 13.317], [7.602, 0.507, 13.29], [0.79, 7.261, 14.546], [0.265, 6.257, 5.768], [1.03, 7.616, 7.841], [5.348, 8.243, 6.394], [2.071, 10.156, 7.311], [5.714, 8.797, 8.965], [7.937, 3.423, 7.385], [10.148, 2.808, 10.411], [8.584, 0.428, 7.636], [4.107, 1.27, 10.75], [4.657, 3.536, 10.172], [0.146, 8.152, 13.388], [6.418, 3.913, 7.208], [10.377, 4.962, 6.675], [2.784, 7.264, 5.784], [4.729, 7.192, 10.849], [8.21, 9.013, 11.726], [9.354, 7.461, 9.709], [9.658, 2.871, 13.414], [0.256, 6.779, 9.006], [6.846, 1.634, 12.378], [9.465, 9.164, 14.086], [2.973, 2.084, 7.088], [1.203, 9.186, 12.63], [0.846, 8.879, 5.441], [9.835, 7.183, 12.33], [8.918, 4.305, 6.43], [8.453, 3.891, 13.267], [3.511, 0.316, 24.495], [10.131, 7.314, 23.031], [5.997, 2.064, 22.731], [8.032, 5.813, 20.549], [5.994, 5.564, 22.738], [4.651, 7.259, 20.898], [10.188, 2.342, 18.713], [9.968, 6.922, 20.874], [5.287, 6.215, 13.156], [2.254, 7.03, 19.746], [0.746, 9.062, 22.739], [10.12, 4.073, 20.907], [0.743, 5.565, 22.744], [0.509, 5.681, 19.716], [1.033, 4.463, 14.604], [2.218, 2.065, 24.123], [6.24, 3.412, 19.038], [8.759, 3.813, 24.5], [8.72, 2.07, 22.536], [4.828, 9.094, 15.494], [7.63, 1.832, 19.128], [3.473, 2.071, 22.539], [6.204, 5.439, 19.173], [10.13, 3.814, 23.028], [3.553, 1.82, 20.374], [0.889, 5.485, 17.53], [10.258, 5.486, 15.721], [8.757, 2.083, 17.305], [5.996, 9.063, 22.736], [0.95, 9.598, 17.45], [3.802, 5.018, 18.017], [3.471, 9.062, 22.542], [3.509, 3.814, 24.498], [8.717, 5.563, 22.543], [2.217, 5.563, 24.128], [3.318, 8.782, 20.351], [9.038, 5.446, 18.87], [9.027, 2.462, 20.467], [2.216, 9.062, 24.126], [0.598, 0.398, 19.09], [8.759, 0.317, 24.49], [8.758, 7.314, 24.501], [7.466, 9.062, 24.124], [7.454, 3.789, 20.684], [10.134, 0.314, 23.023], [6.318, 3.813, 24.549], [3.468, 5.563, 22.541], [7.468, 2.065, 24.12], [3.508, 7.313, 24.496], [4.884, 0.315, 23.025], [6.32, 0.316, 24.549], [1.068, 3.812, 24.555], [3.879, 5.509, 20.013], [7.466, 5.563, 24.126], [9.693, 0.95, 15.815], [0.52, 2.399, 14.887], [1.071, 0.315, 24.549], [1.068, 7.316, 24.559], [6.318, 7.314, 24.552], [2.144, 2.363, 16.081], [4.644, 0.229, 20.898], [9.86, 0.579, 20.776], [4.88, 3.814, 23.024], [8.72, 9.06, 22.541], [2.106, 4.397, 19.931], [9.808, 3.532, 16.307], [0.746, 2.066, 22.736], [4.88, 7.312, 23.025], [4.759, 2.07, 18.781], [9.621, 9.426, 16.545], [7.536, 7.563, 19.702], [2.174, 1.736, 18.875], [3.826, 0.537, 16.937], [7.428, 9.126, 16.601], [8.561, 4.386, 11.658], [2.786, 7.43, 17.041], [5.71, 4.641, 15.201], [9.141, 10.45, 18.155], [7.64, 6.836, 17.779], [4.333, 8.817, 12.962], [7.25, 9.864, 20.259], [2.104, 3.674, 17.799], [6.178, 6.919, 16.153], [1.967, 10.274, 20.402], [4.618, 3.687, 20.77], [9.439, 7.318, 16.596], [8.486, 5.067, 14.38], [1.197, 4.614, 11.841], [3.981, 9.064, 18.568]]}, "structure_after_r2SCAN": {"cell_angstrom": [10.5, 10.5, 30.0], "elements": "Si Si O O Si O O Si O Si Si Si O O O O Si Si O O O O Si O O O O O Si O Si O O O O O Si O Si O Si O O O O O O O O O Si O Si Si Si Si O Si O O O O O Si Si O O O O O O Si O Hf O Hf O O O O O O O O O Hf O Hf Hf O O O O O O Hf Hf O Hf Hf O O O O O O Hf Hf O Hf Hf Hf O O Hf O Hf O O Hf O Hf O O Hf Hf O Hf O O O O O O Hf O O O O Hf O Hf O O Ba O O Ba Ba O Yb Ba Ba Yb O O O O O Ba O", "tags": "01100001000110100010110101011010010101101011100000010111000111101101010122212111112121121221121211112112222111212221222222221211222111221122111111111111111111111", "positions_angstrom": [[4.136, 7.156, 6.64], [7.986, 9.436, 13.089], [7.7, 1.99, 11.035], [8.192, 3.64, 8.959], [0.783, 10.255, 6.292], [3.46, 0.611, 9.324], [5.888, 6.121, 8.859], [5.771, 6.064, 11.607], [10.328, 5.417, 8.237], [1.398, 2.364, 6.786], [1.23, 7.497, 6.212], [6.246, 8.387, 15.308], [1.228, 1.23, 13.153], [1.045, 3.868, 6.362], [3.42, 2.817, 11.003], [9.166, 0.664, 9.158], [3.33, 0.616, 7.717], [4.938, 7.411, 9.256], [7.246, 6.667, 11.258], [4.761, 0.127, 7.178], [5.342, 1.066, 12.034], [7.078, 3.174, 16.772], [5.347, 4.935, 7.837], [3.144, 0.189, 11.702], [4.253, 4.158, 8.746], [6.841, 8.511, 13.751], [7.31, 9.97, 7.393], [1.214, 6.435, 10.226], [1.532, 0.221, 11.963], [4.71, 5.647, 6.521], [8.55, 3.235, 10.469], [0.608, 2.029, 8.167], [0.932, 1.259, 5.657], [0.854, 0.528, 10.532], [3.703, 7.352, 8.199], [5.534, 4.554, 11.024], [5.804, 9.42, 7.462], [5.37, 2.077, 9.834], [8.634, 7.498, 11.079], [8.168, 1.87, 7.012], [0.006, 1.458, 9.55], [9.794, 10.191, 6.889], [6.956, 3.017, 13.288], [7.596, 0.484, 13.213], [0.918, 7.319, 14.334], [0.265, 6.257, 5.768], [1.03, 7.616, 7.841], [5.348, 8.243, 6.394], [2.071, 10.156, 7.311], [5.714, 8.797, 8.965], [7.937, 3.423, 7.385], [10.13, 2.793, 10.408], [8.584, 0.428, 7.636], [4.139, 1.236, 10.749], [4.68, 3.49, 10.146], [0.119, 8.126, 13.212], [6.418, 3.913, 7.208], [10.377, 4.962, 6.675], [2.784, 7.264, 5.784], [4.7, 7.146, 10.827], [8.236, 9.031, 11.541], [9.328, 7.425, 9.621], [9.628, 2.885, 13.265], [0.256, 6.779, 9.006], [6.83, 1.632, 12.346], [9.428, 9.12, 13.905], [2.973, 2.084, 7.088], [1.141, 9.166, 12.426], [0.846, 8.879, 5.441], [9.78, 7.128, 12.224], [8.918, 4.305, 6.43], [8.407, 3.9, 13.199], [3.534, 0.289, 24.073], [10.154, 7.286, 22.609], [6.02, 2.037, 22.309], [8.104, 5.767, 20.153], [6.018, 5.536, 22.316], [4.704, 7.187, 20.491], [10.213, 2.257, 18.341], [10.012, 6.878, 20.472], [5.224, 6.124, 13.095], [2.34, 6.9, 19.361], [0.769, 9.035, 22.317], [10.16, 4.037, 20.497], [0.767, 5.537, 22.323], [0.581, 5.619, 19.388], [1.021, 4.46, 14.404], [2.241, 2.037, 23.701], [6.311, 3.382, 18.674], [8.783, 3.785, 24.078], [8.744, 2.042, 22.114], [4.766, 9.036, 15.184], [7.645, 1.767, 18.786], [3.497, 2.044, 22.117], [6.279, 5.379, 18.682], [10.154, 3.786, 22.606], [3.647, 1.962, 19.99], [0.932, 5.392, 17.278], [10.233, 5.4, 15.555], [8.75, 1.984, 16.975], [6.019, 9.036, 22.314], [0.953, 9.553, 16.984], [3.796, 4.948, 17.616], [3.495, 9.034, 22.121], [3.532, 3.786, 24.076], [8.741, 5.536, 22.121], [2.24, 5.535, 23.706], [3.386, 8.73, 19.949], [9.092, 5.446, 18.469], [9.08, 2.411, 20.069], [2.24, 9.035, 23.704], [0.574, 0.253, 18.708], [8.783, 0.289, 24.068], [8.781, 7.286, 24.079], [7.489, 9.035, 23.702], [7.525, 3.765, 20.283], [10.157, 0.287, 22.601], [6.342, 3.785, 24.127], [3.492, 5.536, 22.119], [7.491, 2.037, 23.698], [3.532, 7.286, 24.074], [4.907, 0.287, 22.603], [6.344, 0.288, 24.127], [1.092, 3.785, 24.133], [3.91, 5.487, 19.595], [7.489, 5.535, 23.704], [9.7, 0.904, 15.507], [0.5, 2.356, 14.683], [1.094, 0.287, 24.127], [1.091, 7.288, 24.137], [6.341, 7.287, 24.13], [2.148, 2.291, 15.812], [4.542, 0.233, 20.462], [9.871, 0.546, 20.404], [4.903, 3.786, 22.602], [8.743, 9.032, 22.119], [2.198, 4.277, 19.614], [9.826, 3.469, 16.085], [0.769, 2.038, 22.314], [4.904, 7.284, 22.603], [4.752, 2.142, 18.336], [9.627, 9.349, 16.194], [7.55, 7.508, 19.385], [2.187, 1.584, 18.686], [3.829, 0.461, 16.618], [7.387, 9.049, 16.282], [8.493, 4.41, 11.601], [2.751, 7.367, 16.683], [5.517, 4.538, 15.132], [9.141, 10.352, 17.817], [7.596, 6.828, 17.438], [3.822, 8.431, 12.919], [7.286, 9.812, 19.892], [2.098, 3.565, 17.516], [6.087, 6.87, 15.872], [1.681, 9.707, 19.888], [4.737, 3.694, 20.381], [9.457, 7.268, 16.279], [8.472, 5.069, 14.308], [1.203, 4.528, 11.741], [4.042, 8.985, 18.163]]}, "run_times": ["melt and quench of 2 cells with the learned potential PET-MAD, 64 runs (161 atoms): 2,278 to 5,481 s each on 4 vCPUs (AMD EPYC, Intel Xeon).", "r²SCAN relaxation in VASP, 127 runs (161 atoms): 1,347 to 9,140 s each on 16 vCPUs (AMD EPYC, Intel Xeon).", "HSE06 single point in VASP, 4 runs (161 atoms): 1,898 to 2,344 s each on 16 vCPUs (AMD EPYC)."]}